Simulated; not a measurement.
{"formula": "Au3GeSb2", "space_group": "I4/mmm", "property": "optical response and colour of a metal", "method": {"name": "r²SCAN", "program": "dft", "known_error": "In our tests on 21 metals, its reflectance near 633 nm missed the measured one by 4 percentage points in the median, but by 19 to 28 in copper, TiN and AuAl₂, and in an earlier test by 38 in VN."}, "notes": ["The spectrum is that of independent particles, without local fields or spin–orbit coupling. The free electrons' damping isn't calculated, but taken as 0.1 eV. The transitions between bands are smeared by 0.1 eV, and their lifetimes, which would smooth peaks and dips, are left out.", "A reflectance is a flat surface's at normal incidence, and the colour is that of its mirror reflection in daylight. They and ε are means over polarisations. The film is free-standing and has that mean ε, and the sunlight is AM1.5G. The sphere is far smaller than the wavelength, and a value for a range is a mean over photon energy.", "r²SCAN puts the filled d bands of Au too high, so any transitions from them begin too low, in a true metal by some tenths of an eV.", "The lowest plasmon is taken as the first energy at which ε₁ rises through zero with an ε₂ under 2, or under 5 if that zero is sharp. The strongest peak of energy loss can lie far higher. Over 8 eV ε₁ often grazes zero, so the plasmon can be many eV wide, and another zero could have counted. Its energy hasn't been tested against measurement."], "values": {"unscreened_plasma_energy_of_free_electrons_eV": 8.14, "least_unscreened_plasma_energy_over_polarisations_eV": 5.44, "polarisation_of_plasmon_and_onset": "across c", "lowest_plasmon_eV": 9.93, "interband_onset_eV": null, "reflectance_percent": {"450 nm": 81, "550 nm": 80, "633 nm": 82, "650 nm": 82}, "permittivity_at_633_nm": {"ε1": -29, "ε2": 22}, "interband_ε2": {"0.5 eV": 78, "0.75 eV": 115, "1 eV": 57, "1.25 eV": 36, "1.5 eV": 29, "2 eV": 20, "3 eV": 7.4, "5 eV": 3.6}, "plasmonic_quality_−ε1/ε2_at_633_nm": 1.4, "colour_CIELAB": {"L*": 92, "a*": 1, "b*": 0, "C*": 1}, "sunlight_absorbed_by_an_opaque_piece_percent": 16, "daylight_through_a_10_nm_film_percent": 16, "width_of_hyperbolic_range_eV": 0.0, "absorption_of_a_small_sphere_in_water_um2_per_um3": {"400 to 700 nm": 7.6, "700 to 1350 nm": 1.7}, "mean_interband_ε2_from_800_to_2500_nm": 61}, "structure": {"cell": {"a": 3.962, "c": 16.971}, "sites": [["Au", "2a", 0, 0, 0], ["Au", "4e", 0, 0, 0.3352], ["Ge", "2b", 0, 0, 0.5], ["Sb", "4e", 0, 0, 0.1604]], "relaxed_in": "r²SCAN", "starting_structure": "a calculated one from the Alexandria database"}, "ground_state": {"method": "r²SCAN", "program": "dft", "energy_above_hull_meV_per_atom": 92, "magnetic_order": "none"}, "notes_on_the_results": {"notes": ["The free electrons' plasma energy is 8.14 eV (9.2 across c and 5.4 along c). The plasmon is given for light polarised across c, where the crystal conducts best. With the transitions between bands, the lowest plasmon lies at 9.93 eV, where that polarisation's ε₁ rises through zero and ε₂, with the free electrons' part, is 1.6.", "Up to 8 eV, the mean ε₂ of the transitions between bands has a local peak of 116 at 0.8 eV. For light polarised across c, the ε₂ of the transitions between bands is already over 1 at 0.3 eV, the lowest energy that is looked at, so no onset is given. A clear window, in which it stays under 1 just above the plasmon, is looked for only where the plasmon lies under 5 eV.", "At 633 nm, depending on the polarisation, it reflects 81% across c and 83% along c, a contrast of 3 points by the unrounded values.", "The absorption of a small sphere of it in water has no strong, clear peak between 0.5 and 5 eV, but rises to 148 μm² per μm³ by 5 eV. The sphere's plasmon needs ε₁ near −3.5 and a small ε₂.", "From 0.49 eV to 0.75 eV, ε₁ is negative for one polarisation and positive for another. But to count as hyperbolic it has to be larger in size than ε₂ in both, and no such range is 0.05 eV wide. Within that stretch it comes nearest at 0.64 eV, where ε is −200 + 71i across c and 72 + 176i along c.", "The remaining notes are on the crystal's structure and ground state.", "The crystal's relaxation began in space group C2/m with 6 atoms in the primitive cell, and ended within 0.03 Å of the higher symmetry of space group I4/mmm."]}, "run_times": {"this_property": ["r²SCAN single point with independent-particle optics (6 atoms, 484 k-points, 94 bands, k·p interpolation between the k-points): 2.2 min on 4 vCPUs (AMD EPYC)."]}}